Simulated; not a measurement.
{"formula": "NbP", "space_group": "I4_1md", "property": "dilute substitutional solute", "of": {"solute": "Sb"}, "method": {"name": "r²SCAN supercell, relaxed in a fixed cell and corrected for its strain", "program": "dft", "known_error": "In pure non-magnetic metals, plain r²SCAN missed 22 measured heats of solution by 0.13 eV on average and up to 0.5, 32 changes of volume by 0.6 Å³ and up to 3.8, with transition metals' the worst, and 18 bindings with a vacancy by 0.07 eV and up to 0.2, and all three heats at saturation were 0.3 to 0.7 eV too high; no compound was checked."}, "notes": ["One atom of Sb took the place of one of P or Nb in a supercell of 48 atoms that repeats every 9.4 Å, and the atoms were relaxed in the fixed cell. Each of two unlike sites was calculated.", "No site between the atoms was calculated. Each relaxation kept its starting symmetry, so a lower form with less would have been missed. Zero-point motion and the entropy of vibrations are left out."], "caution": "Some of these results are doubtful; see the notes after them.", "values": {"replaces": "P", "heat_of_solution_from_its_element_eV": 1.03, "chemical_potential_of_the_replaced_atom_for_that_heat_from_its_element_eV": -1.6, "heat_of_solution_at_saturation_eV": 1.2, "change_of_volume_Å3_per_solute_atom": 10.5}, "structure": {"cell": {"a": 3.34, "c": 11.449}, "sites": [["Nb", "4a", 0, 0, 0], ["P", "4a", 0, 0, 0.4171]], "relaxed_in": "r²SCAN", "starting_structure": "a calculated one from the Materials Project"}, "ground_state": {"method": "r²SCAN", "program": "dft", "energy_above_hull_meV_per_atom": 0, "magnetic_order": "none"}, "notes_on_the_results": {"notes": ["Its heat of solution on P is 1.03 eV, counted from rhombohedral Sb (space group R-3m). That is for the growth of the host that favours the solute most, with a chemical potential, counted from the element at 0 K, of −1.60 eV for P, in equilibrium with solid Nb₅P₃ from the Materials Project. It would be 3.06 eV on Nb, in the growth that favours each. At saturation the heat on P is 1.20 eV, with chemical potentials, counted from the elements at 0 K, of −0.17 eV for Sb and −1.60 eV for P, in equilibrium with solid Nb₅P₃ from the Materials Project and solid NbSb₂ from the Materials Project. The higher that is, the less dissolves.", "Relaxing moves the nearest atoms: 6 Nb by 0.12 Å outwards on average. By the cell's stress and the host's bulk modulus, each atom of Sb would swell the crystal by 10.5 Å³, or 66% of a mean atom's volume. For the fixed cell's strain, 0.06 eV has been taken off its energy there. For so large a misfit, larger cells changed the heats by up to 0.2 eV in our tests. No moment was put on the solute.", "Only the neutral solute was calculated. The host's bands only touch or overlap slightly, so the real crystal may have a gap, and a charged solute may then cost less.", "The remaining notes are on the crystal's structure and ground state.", "The ground state's bands, in r²SCAN, touch or overlap only slightly, and that functional can close a real gap."]}, "run_times": {"this_property": ["Choice of a supercell: 3 s on 16 vCPUs (AMD EPYC).", "r²SCAN single point, 7 runs: from 11 s (4 atoms, 2,304 k-points) to 2.0 min (48 atoms, 192 k-points) on 16 vCPUs (AMD EPYC), summing to 5.4 min.", "r²SCAN relaxation in a fixed cell, 4 runs (48 atoms, 3×3×3 k-mesh): from 22 s (4 steps) to 38 s (6 steps) on 16 vCPUs (AMD EPYC), summing to 2.1 min.", "Together these used 2.0 vCPU-hours.", "Its runs, timed or not, include those on the perfect crystal, but not any shared ones behind its elements' energies and its competing phases."]}}